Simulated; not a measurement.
{"formula": "NaCePu2Se4", "space_group": "P2/m", "property": "altermagnetism and spin splitting", "method": {"name": "r²SCAN+rVV10", "program": "dft", "known_error": "Its classing of a given order agreed with a second analysis for all 137 antiferromagnets in our tests, so it is as sure as the calculated order and structure."}, "notes": ["The values leave out spin–orbit coupling.", "The remaining notes are on the crystal's structure and ground state.", "r²SCAN leaves the 4f electron of trivalent Ce at the Fermi level, which can make an insulator a metal. A partly filled 4f shell has several states in r²SCAN, and a calculation can end in one that is up to 0.1 eV per atom above the lowest.", "A partly filled 5f shell has several states in r²SCAN, and a calculation can end in one that is up to 0.1 eV per atom above the lowest, with another gap and another ranking of the magnetic orders. In our tests, r²SCAN's volumes for metals with moments on plutonium ran from 6% too small to 10% too large.", "The moments on plutonium are the spins alone, without the orbital moment, which opposes the spin and is usually as large or larger. The real moments on plutonium, and their order, may be quite different, and in many such metals they vanish. With five 5f electrons plutonium's real moment is about 1 μB at most, and with six it is zero, so a larger spin here doesn't mean a larger real moment.", "DFT can miss strong correlation in the 5f bands of plutonium, so the real states at the Fermi level may be quite different.", "r²SCAN+rVV10 can give a metal moments that are too large, or that the real one lacks, and can choose the wrong order."], "structure": {"cell": {"a": 7.205, "b": 4.185, "c": 7.358, "beta": 109.13}, "sites": [["Na", "1a", 0, 0, 0], ["Ce", "1e", 0.5, 0.5, 0], ["Pu", "1f", 0, 0.5, 0.5], ["Pu", "1g", 0.5, 0, 0.5], ["Se", "2m", 0.2466, 0, 0.7476], ["Se", "2n", 0.251, 0.5, 0.2525]], "relaxed_in": "r²SCAN+rVV10", "starting_structure": "a calculated one from the Alexandria database"}, "values": {"is_altermagnet": false, "largest_spin_moment_within_a_sphere_μB": 5.16}, "ground_state": {"method": "r²SCAN+rVV10", "program": "dft", "energy_above_hull_meV_per_atom": 15, "magnetic_order": "antiferromagnetic"}, "notes_on_the_results": {"notes": ["In the calculated order, Pu spins are parallel out to 7.24 Å, and opposed in all of the Pu1–Pu2 pairs at 7.36 Å and in all of the Pu1–Pu1 pairs at 7.36 Å. In the calculated order, Ce spins are parallel out to 7.20 Å, and opposed in all of the Ce–Ce pairs at 7.36 Å and in none at 8.33 Å. An element's sites are numbered as they come in the structure. The real crystal's pattern can be another.", "It isn't an altermagnet, since a translation takes one spin's atoms to the other's, which makes the two spins' bands the same at every k-point. None of the orders that were searched is one."]}}